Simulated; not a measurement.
{"formula": "YAuO", "space_group": "P4/nmm", "property": "orbital make-up of the electronic states", "method": {"name": "r²SCAN, with Löwdin's projections of the states", "program": "our DFT code", "known_error": "In our tests on 61 crystals, our DFT code and VASP agreed within 0.05 eV on a centre and 1 point on a share nine times in ten, but another choice of orbitals often changes a share by 10 to 60% of itself, and typically moves a centre by 0.1 eV, or by 0.3 for an early metal's d and 0.7 for a metal's p."}, "notes": ["Our DFT code projects the states on free atoms' orbitals, made orthogonal by Löwdin's method, and our own script averages over energy, so counts and shares are approximate.", "A shell's centre is the mean energy of the middle 80% of its filled states, over all its element's atoms, and its marks are the means around their 10% and 90% points. Its count includes its share of the bonds, so a formally empty shell has one too.", "What a shell has below the lowest energy that is counted, as in the 2s bands of N, O and F, is left out, so its count can be short.", "Energies are from the Fermi level, and states are counted down to −12 eV. A shell may have gaps between its marks, so its centre is a mean and needn't be a level. Weight in a distant band can pull a mark far out, and the centre too.", "Densities of states are of both spins, and are converged to about 5%, except beside narrow peaks and in dips. Those at the Fermi level are averaged over about 0.1 eV, so beside a steep edge they take in its tail.", "The d shell of Y is wide enough to take in part of the neighbours' states, so its weight in the filled states and at the Fermi level can be too high.", "These states are calculated without spin–orbit coupling, which would split Au 5d."], "caution": "Some of these results are doubtful; see the notes after them.", "values": {"filled_shells": {"Y 4d": {"electrons_per_atom": 1.4, "centre_eV": -4.12, "lower_mark_eV": -5.4, "upper_mark_eV": -1.0}, "Au 5d": {"electrons_per_atom": 9.7, "centre_eV": -3.76, "lower_mark_eV": -4.9, "upper_mark_eV": -2.6}, "O 2p": {"electrons_per_atom": 4.9, "centre_eV": -4.11, "lower_mark_eV": -5.3, "upper_mark_eV": -2.8}}, "states_at_the_fermi_level_per_eV_per_atom": 0.048, "mean_states_per_eV_per_atom_in_ranges_from_the_fermi_level": {"−1.5 to 0 eV": 0.22, "−0.3 to 0 eV": 0.26, "0 to 0.3 eV": 0.018, "0 to 1.5 eV": 0.14}, "shares_at_the_fermi_level_percent": {"Y 4d": 25, "O 2p": 10, "Au 5d": 9, "the rest": 56}, "states_at_the_fermi_level_per_eV_per_atom_of_its_element": {"Y 4d": 0.036, "Au 5d": 0.013, "O 2p": 0.014}}, "structure": {"origin_choice": 2, "cell": {"a": 3.85, "c": 7.203}, "sites": [["Y", "2c", 0.25, 0.25, 0.1542], ["Au", "2c", 0.25, 0.25, 0.5792], ["O", "2a", 0.75, 0.25, 0]], "relaxed_in": "r²SCAN", "starting_structure": "a calculated one from the Alexandria database"}, "ground_state": {"method": "r²SCAN", "program": "our DFT code", "energy_above_hull_meV_per_atom": 49, "magnetic_order": "none"}, "notes_on_the_results": {"notes": ["Within 1.5 eV of the Fermi level the density of states, per eV and atom and averaged over about 0.1 eV, is highest (0.53) at +1.45 eV. Within 1.5 eV of the Fermi level it is lowest (0.016) at +0.15 eV.", "The rest of the states lies in shells that aren't named, such as most elements' outer s, or in no orbital, as between the atoms. At the Fermi level it is so large that the named shells are a poor description. Most metals' empty p shells aren't projected on, so their neighbours' counts and shares take in part of that weight.", "The remaining notes are on the crystal's structure and ground state.", "The ground state's bands, in r²SCAN, touch or overlap only slightly, and that functional can close a real gap."]}, "run_times": {"this_property": ["Our DFT code, r²SCAN single point with density of states (6 atoms, 405 k-points, 2,601-point k-mesh for the density of states): 24 s on 4 vCPUs (AMD EPYC)."]}}